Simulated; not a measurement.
{"formula": "La3ZrIn12", "space_group": "P4/mmm", "property": "relaxed structure and formation energy", "method": {"name": "r²SCAN", "program": "dft", "known_error": "On alloys and other crystals with few anions or none in our tests, it missed measured formation enthalpies by 0.05 eV per atom and volumes by 1.5% on average. Its competing phases and elements may have used any of our builds. Put on one zero, their energies agreed within 0.13 meV per atom in nine of ten, but about one magnetic run in fifty ended in another state."}, "notes": ["A learned potential took the relaxation's first steps, and DFT finished it. No distortion of lower symmetry was looked for, except any that an order of spins or orbitals brings, so the crystal may be unstable against one.", "The hull is built from a list of measured and predicted phases of these elements, in the same method. Most of those were relaxed by a learned potential and then loosely by DFT, which in a few left the potential's cell as it was.", "In our tests the cohesive energies of 22 transition metals missed by 0.4 eV per atom on average, and a compound carries its elements' errors in proportion.", "The states at the Fermi level are averaged over about 0.1 eV.", "A label such as La1 counts that element's sites, in the structure's order.", "Our list of phases has no other structure of this formula, so none was compared."], "values": {"formation_energy_eV_per_atom": -0.515, "energy_above_hull_meV_per_atom": 17, "cohesive_energy_eV_per_atom": 3.41, "band_gap_eV": 0.0, "states_at_fermi_level_per_eV_per_atom": 0.44, "unenhanced_sommerfeld_coefficient_mJ_per_K2_per_mol_of_atoms": 1.04, "density_g_per_cm3": 7.57, "volume_Å3_per_atom": 25.87, "magnetic_order": "none", "dimensions_of_bonding": 3, "is_polar": false, "nearest_neighbours_Å": {"In–In": 3.18, "Zr–In": 3.18, "La–In": 3.32}, "neighbours": {"La1 and La2": "12 In at 3.32 to 3.40 Å [cuboctahedron]", "Zr": "12 In (8 at 3.18 and 4 at 3.32 Å) [cuboctahedron]", "In1 and In3": "4 La at 3.32 Å and 8 In at 3.32 to 3.41 Å [cuboctahedron]", "In2": "8 In at 3.18 Å and 4 Zr at 3.32 Å [cuboctahedron]", "In4": "8 In (6 at 3.32 and 2 at 3.38 Å) and 4 La (2 at 3.38 and 2 at 3.40 Å) [cuboctahedron]", "In5": "2 Zr at 3.18 Å, 8 In (2 at 3.18, 4 at 3.32 and 2 at 3.41 Å) and 2 La at 3.33 Å [cuboctahedron]"}, "lowest_mixture_of_other_formulas": [{"formula": "LaIn3", "space_group": "P6_3/mmc", "share_of_atoms": 0.75, "formation_energy_eV_per_atom": -0.598, "structure_is_by_analogy": true}, {"formula": "ZrIn3", "space_group": "I4/mmm", "share_of_atoms": 0.25, "formation_energy_eV_per_atom": -0.335, "structure_is_from": "the Materials Project"}], "energy_above_that_mixture_meV_per_atom": 17}, "structure": {"cell": {"a": 4.696, "c": 18.772}, "sites": [["La", "1a", 0, 0, 0], ["La", "2g", 0, 0, 0.2599], ["Zr", "1b", 0, 0, 0.5], ["In", "1c", 0.5, 0.5, 0], ["In", "1d", 0.5, 0.5, 0.5], ["In", "2h", 0.5, 0.5, 0.254], ["In", "4i", 0, 0.5, 0.1292], ["In", "4i", 0, 0.5, 0.3861]], "relaxed_in": "r²SCAN", "before_relaxation": {"source": "a calculated one from the Alexandria database", "space_group": "P4/mmm", "cell": {"a": 4.713, "c": 18.871}, "sites": [["La", "1a", 0, 0, 0], ["La", "2g", 0, 0, 0.2593], ["Zr", "1b", 0, 0, 0.5], ["In", "1c", 0.5, 0.5, 0], ["In", "1d", 0.5, 0.5, 0.5], ["In", "2h", 0.5, 0.5, 0.2537], ["In", "4i", 0, 0.5, 0.1287], ["In", "4i", 0, 0.5, 0.3848]]}}, "notes_on_the_results": {"notes": ["The formation energy is relative to double hcp La, ω-Zr (lower in r²SCAN than its usual form) and tetragonal In.", "The relaxed crystal is itself among the listed phases, one from Alexandria.", "No moments survive from a start with parallel spins."]}, "run_times": {"relaxation_and_ground_state": ["The learned potential PET-MAD, first guess at the structure, which DFT may not use (16 atoms): 9 s on 4 vCPUs (Intel Xeon).", "r²SCAN single point, 4 runs (16 atoms): from 14 s (98 k-points, light settings) to 35 s (512 k-points) on 4 vCPUs, summing to 89 s.", "r²SCAN relaxation (16 atoms, 98 k-points, 5 steps): 48 s on 4 vCPUs (Intel Xeon Platinum 8488C).", "r²SCAN single point with band energies (16 atoms, 144 k-points, bands at 70 k-points): 30 s on 4 vCPUs (Intel Xeon 6975P-C).", "Together these used 12 vCPU-minutes."]}}